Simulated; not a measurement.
{"formula": "CaIr3Ga2", "space_group": "P6/mmm", "property": "Bader charges", "method": {"name": "r²SCAN, with Bader's analysis of the density", "program": "our DFT code", "known_error": "In our tests on over 100 crystals, our DFT code's and VASP's mean charges of an element differed by 0.01 e in the median, and by about 0.3 e at most, in perchlorates, where our DFT code's match a calculation with all the electrons."}, "notes": ["A Bader charge is not an oxidation state: in a salt it's usually smaller, and in an alloy it also counts how the atoms share the space.", "Our own script averages the atoms' charges, and gives any maximum of the density on a bond between two like atoms of a non-metal or metalloid to those atoms.", "Electrons between the atoms, as in an electride, count as an atom's unless the density has a maximum there.", "The values leave out spin–orbit coupling."], "values": {"mean_charges_e": {"Ca": 1.47, "Ir": -0.87, "Ga": 0.57}, "mean_basin_volumes_Å3": {"Ca": 13.4, "Ir": 21.9, "Ga": 12.1}}, "structure": {"cell": {"a": 5.545, "c": 3.877}, "sites": [["Ca", "1a", 0, 0, 0], ["Ir", "3g", 0.5, 0, 0.5], ["Ga", "2c", "1/3", "2/3", 0]], "relaxed_in": "r²SCAN", "starting_structure": "a calculated one from the Alexandria database"}, "ground_state": {"method": "r²SCAN", "program": "our DFT code", "energy_above_hull_meV_per_atom": 34, "magnetic_order": "none"}, "notes_on_the_results": {"notes": ["The remaining notes are on the crystal's structure and ground state.", "Spin–orbit coupling takes the ground state's density of states at the Fermi level from 0.60 to 0.73 per eV per atom."]}, "run_times": {"this_property": ["Our DFT code, r²SCAN single point with Bader charges (6 atoms, 1,053 k-points): 18 s on 4 vCPUs (AMD EPYC)."]}}